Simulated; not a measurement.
{"formula": "ZrTeS", "space_group": "P6_3mc", "property": "optical response and colour of a metal", "method": {"name": "r²SCAN+rVV10", "program": "dft", "known_error": "In our tests on 21 metals, its reflectance near 633 nm missed the measured one by 4 percentage points in the median, but by 19 to 28 in copper, TiN and AuAl₂, and in an earlier test by 38 in VN."}, "notes": ["The spectrum is that of independent particles, without local fields or spin–orbit coupling. The free electrons' damping isn't calculated, but taken as 0.1 eV. The transitions between bands are smeared by 0.1 eV, and their lifetimes, which would smooth peaks and dips, are left out.", "A reflectance is a flat surface's at normal incidence, and the colour is that of its mirror reflection in daylight. They and ε are means over polarisations. The film is free-standing and has that mean ε, and the sunlight is AM1.5G. The sphere is far smaller than the wavelength, and a value for a range is a mean over photon energy. The dip is the lowest clear local minimum from 390 to 750 nm, and its place is only rough.", "Local fields would change ε most for light polarised perpendicular to its layers."], "caution": "Some of these results are doubtful; see the notes after them.", "structure": {"cell": {"a": 3.833, "c": 12.849}, "sites": [["Zr", "2b", "1/3", "2/3", 0], ["Te", "2a", 0, 0, 0.1478], ["S", "2b", "1/3", "2/3", 0.4]], "relaxed_in": "r²SCAN+rVV10", "starting_structure": "a calculated one from the Open Quantum Materials Database"}, "values": {"unscreened_plasma_energy_of_free_electrons_eV": null, "polarisation_of_plasmon_and_onset": "none, as they are those of the mean ε", "lowest_plasmon_eV": null, "interband_onset_eV": 0.47, "reflectance_percent": {"450 nm": 26, "550 nm": 36, "633 nm": 50, "650 nm": 52}, "permittivity_at_633_nm": {"ε1": 0.44, "ε2": 9.2}, "dip_in_reflectance": {"wavelength_nm": 440, "reflectance_percent": 26}, "interband_ε2": {"0.5 eV": 1.8, "0.75 eV": 9.3, "1 eV": 8.3, "1.25 eV": 9.1, "1.5 eV": 23, "2 eV": 8.6, "3 eV": 5.5, "5 eV": 9.1}, "colour_CIELAB": {"L*": 68, "a*": 9, "b*": 16, "C*": 18}, "sunlight_absorbed_by_an_opaque_piece_percent": 59, "daylight_through_a_10_nm_film_percent": 51, "width_of_hyperbolic_range_eV": 0.0, "absorption_of_a_small_sphere_in_water_um2_per_um3": {"400 to 700 nm": 17, "700 to 1350 nm": 2.1}, "mean_interband_ε2_from_800_to_2500_nm": 10}, "ground_state": {"method": "r²SCAN+rVV10", "program": "dft", "energy_above_hull_meV_per_atom": 10, "magnetic_order": "none"}, "notes_on_the_results": {"notes": ["In this method it is a semimetal, whose few free carriers depend on how the Fermi level is smeared. Their plasma energy comes out about 0.2 eV (0.3 across c and 0.1 along c), which is too rough to count as a value, and the plasmon gets none either.", "Up to 8 eV, the mean ε₂ of the transitions between bands has local peaks of 27 at 1.6 eV and 10 at 5.3 eV. It first reaches 1 at 0.47 eV.", "At 633 nm, by axis, ε is −6.1 + 12i across c and 13 + 4.5i along c. Depending on the polarisation, it reflects 58% across c and 34% along c, a contrast of 24 points.", "Between 0.5 and 5 eV, a small sphere of it in water absorbs with its most prominent peak at 2.24 eV, where its cross-section for each volume is 23 μm² per μm³ and ε is −0.69 + 6.7i for the polarisation that absorbs most. By 5 eV that cross-section has risen further, to 35. The sphere's plasmon needs ε₁ near −3.5 and a small ε₂.", "From 5.95 eV to 6.96 eV, ε₁ is negative for one polarisation and positive for another, and that is the widest of several such stretches. But to count as hyperbolic it has to be larger in size than ε₂ in both, and no such range is 0.05 eV wide. Within that stretch it comes nearest at 6.31 eV, where ε is −2.2 + 4.9i across c and 2.1 + 4.6i along c.", "The remaining notes are on the crystal's structure and ground state.", "The crystal's relaxation began in space group Cmc2_1 with 6 atoms in the primitive cell, and ended within 0.03 Å of the higher symmetry of space group P6_3mc.", "The ground state's bands, in r²SCAN+rVV10, touch or overlap only slightly, and that functional can close a real gap.", "Spin–orbit coupling takes the ground state's density of states at the Fermi level from 0.04 to 0.14 per eV per atom."]}, "run_times": {"this_property": ["r²SCAN+rVV10 single point with independent-particle optics (6 atoms, 432 k-points, 90 bands, k·p interpolation between the k-points): 85 s on 4 vCPUs (AMD EPYC)."]}}